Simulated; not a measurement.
{"formula": "Y2FeAl8", "space_group": "P4/mmm", "property": "altermagnetism and spin splitting", "method": {"name": "r²SCAN", "program": "dft", "known_error": "Its classing of a given order agreed with a second analysis for all 137 antiferromagnets in our tests, so it is as sure as the calculated order and structure."}, "notes": ["In the calculated order, spins are opposed in all of the Fe–Fe pairs at 4.22 Å and in none at 5.97 Å. The real crystal's pattern can be another.", "The remaining notes are on the crystal's structure and ground state.", "r²SCAN puts the magnetic metals Cr, Fe and Co too low in energy beside many of their compounds, so one that has been made can seem unstable, most of all where that element is among its competing phases.", "r²SCAN can give a metal moments that are too large, or that the real one lacks, and can choose the wrong order."], "structure": {"cell": {"a": 4.221, "c": 11.155}, "sites": [["Y", "2g", 0, 0, 0.3077], ["Fe", "1a", 0, 0, 0], ["Al", "2e", 0, 0.5, 0.5], ["Al", "2h", 0.5, 0.5, 0.308], ["Al", "4i", 0, 0.5, 0.1165]], "relaxed_in": "r²SCAN", "starting_structure": "a calculated one from the Alexandria database"}, "values": {"is_altermagnet": false, "largest_spin_moment_within_a_sphere_μB": 1.67}, "ground_state": {"method": "r²SCAN", "program": "dft", "energy_above_hull_meV_per_atom": 36, "magnetic_order": "antiferromagnetic"}, "notes_on_the_results": {"notes": ["It isn't an altermagnet, since a translation takes one spin's atoms to the other's, which makes the two spins' bands the same at every k-point. None of the orders that were searched is one."]}}